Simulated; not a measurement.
{"formula": "NaPbAs", "space_group": "P6_3mc", "property": "spin–orbit splittings at the band edges", "method": {"name": "r²SCAN with spin–orbit coupling", "program": "dft", "known_error": "In our tests on 11 semiconductors with no atom heavier than tellurium, r²SCAN's split-off energies were typically 5% under the measured ones (in Carrier and Wei, arXiv:cond-mat/0403409), while its gaps are usually too narrow, and its spin splittings have had only one test against measurement (Sakano et al., arXiv:1205.3005)."}, "notes": ["The bands, and so the gap, were made self-consistent with spin–orbit coupling, with no atom moved.", "The remaining notes are on the crystal's structure and ground state.", "Without spin–orbit coupling, the gap in r²SCAN+rVV10 of a compound of Pb, Bi or Po can be far wider than the real one, as it is in PbTe and Bi₂Te₃.", "With spin–orbit coupling a gap in r²SCAN+rVV10 is usually too narrow, so it needn't be nearer the real one than the gap without."], "values": {"r²SCAN_gap_without_the_coupling_eV": 0.21, "r²SCAN_gap_with_the_coupling_eV": 0.0}, "structure": {"cell": {"a": 4.211, "c": 10.908}, "sites": [["Na", "2b", "1/3", "2/3", 0], ["Pb", "2a", 0, 0, 0.2185], ["As", "2b", "1/3", "2/3", 0.3477]], "relaxed_in": "r²SCAN+rVV10", "starting_structure": "a calculated one, made by putting other elements into a structure from the Materials Project or the Crystallography Open Database and relaxing it with the learned potential PET-OMat"}, "ground_state": {"method": "r²SCAN+rVV10", "program": "dft", "energy_above_hull_meV_per_atom": 0, "magnetic_order": "none"}, "notes_on_the_results": {"notes": ["With the coupling any gap is under 0.05 eV in this functional, so there are no band edges to tell of.", "HSE06 with the coupling keeps a gap, of 0.07 eV."]}, "run_times": {"this_property": ["r²SCAN single point, 2 runs (6 atoms): 10 s (108 k-points) and 13 s (324 k-points) on 4 vCPUs (Intel Xeon).", "r²SCAN single point with band energies, 4 runs (6 atoms, 192 k-points): from 13 s (bands at 30 k-points) to 19 s (bands at 89 k-points) on 4 vCPUs (Intel Xeon), summing to 61 s.", "r²SCAN+SOC single point with band energies (6 atoms, 147 k-points, with a search for the band edges over many further k-points): 36 s on 16 vCPUs (Intel Xeon).", "Together these used 15 vCPU-minutes."]}}